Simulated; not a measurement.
{"formula": "RbNaCa2Nb4O13", "space_group": "P4/mmm", "property": "electric field gradients and quadrupole couplings", "method": {"name": "r²SCAN", "program": "dft", "known_error": "In our tests on 74 crystals, 83 quadrupole couplings of various elements lay typically 10% from the measured ones, and within 25% four times in five, though small ones can be far off."}, "notes": ["The gradients are for atoms at rest. Vzz is the tensor's principal value of largest size. A coupling is the size of eQVzz/h, for the isotope's tabulated quadrupole moment Q (Stone, IAEA, INDC(NDS)-0833, 2021). A site's number counts its element's sites in the structure's order.", "The remaining notes are on the crystal's structure and ground state.", "The gap in r²SCAN is typically 20 to 30% too narrow, by our tests."], "caution": "Some of these results are doubtful; see the notes after them.", "structure": {"cell": {"a": 3.921, "c": 18.962}, "sites": [["Rb", "1a", 0, 0, 0], ["Na", "1b", 0, 0, 0.5], ["Ca", "2g", 0, 0, 0.2787], ["Nb", "2h", 0.5, 0.5, 0.1728], ["Nb", "2h", 0.5, 0.5, 0.3945], ["O", "1d", 0.5, 0.5, 0.5], ["O", "2h", 0.5, 0.5, 0.0796], ["O", "2h", 0.5, 0.5, 0.2933], ["O", "4i", 0, 0.5, 0.1953], ["O", "4i", 0, 0.5, 0.3937]], "relaxed_in": "r²SCAN", "starting_structure": "a calculated one from the Materials Project"}, "values": {"sites": {"Rb": {"Vzz_1e21_V_per_m2": 1.88, "asymmetry": 0.0, "isotope": "87Rb", "quadrupole_coupling_size_MHz": 6.06, "highest_NQR_line_MHz": 3.03}, "Na": {"Vzz_1e21_V_per_m2": 0.21, "asymmetry": 0.0, "Vzz_axis": "along c", "isotope": "23Na", "quadrupole_coupling_size_MHz": 0.522, "highest_NQR_line_MHz": 0.261}, "Ca": {"Vzz_1e21_V_per_m2": 0.67, "asymmetry": 0.0, "isotope": "43Ca", "quadrupole_coupling_size_MHz": 0.659, "highest_NQR_line_MHz": 0.141}, "Nb1": {"Vzz_1e21_V_per_m2": -3.52, "asymmetry": 0.0, "isotope": "93Nb", "quadrupole_coupling_size_MHz": 27.2, "highest_NQR_line_MHz": 4.54}, "Nb2": {"Vzz_1e21_V_per_m2": -2.65, "asymmetry": 0.0, "isotope": "93Nb", "quadrupole_coupling_size_MHz": 20.5, "highest_NQR_line_MHz": 3.41}, "O1": {"Vzz_1e21_V_per_m2": -0.103, "asymmetry": 0.0, "isotope": "17O", "quadrupole_coupling_size_MHz": 0.064, "highest_NQR_line_MHz": 0.019}, "O2": {"Vzz_1e21_V_per_m2": -4.33, "asymmetry": 0.0, "isotope": "17O", "quadrupole_coupling_size_MHz": 2.68, "highest_NQR_line_MHz": 0.805}, "O3": {"Vzz_1e21_V_per_m2": -0.66, "asymmetry": 0.0, "isotope": "17O", "quadrupole_coupling_size_MHz": 0.409, "highest_NQR_line_MHz": 0.123}, "O4": {"Vzz_1e21_V_per_m2": -3.13, "asymmetry": 0.83, "isotope": "17O", "quadrupole_coupling_size_MHz": 1.94, "highest_NQR_line_MHz": 0.527}, "O5": {"Vzz_1e21_V_per_m2": -0.74, "asymmetry": 0.46, "isotope": "17O", "quadrupole_coupling_size_MHz": 0.459, "highest_NQR_line_MHz": 0.132}}}, "ground_state": {"method": "r²SCAN", "program": "dft", "energy_above_hull_meV_per_atom": 41, "magnetic_order": "none"}, "notes_on_the_results": {"notes": ["Where the asymmetry is near 1, Vzz's sign and axis say little."]}, "run_times": {"this_property": ["r²SCAN single point with electric field gradients (21 atoms, 128 k-points): 30 s on 4 vCPUs (Intel Xeon)."]}}